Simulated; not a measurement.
{"formula": "AgInSe2", "space_group": "I-42d", "property": "the gap and the moments in a hybrid functional", "method": {"name": "a hybrid functional, starting from the crystal as relaxed in r²SCAN+rVV10", "program": "dft", "settings": {"hybrid": "B3LYP"}, "run_in": "B3LYP", "as_run": ["The DFT code calculated the crystal as relaxed in r²SCAN+rVV10, with no atom moved, in B3LYP, which has 20% exact exchange at every range, with parameters fitted to molecules."], "in_general": "Bands and any moments are made self-consistent in the hybrid from the ground state's magnetic order, with atoms held and without spin–orbit coupling. The less a crystal screens, the more exact exchange it needs. In our tests against 125 nonmagnetic solids' measured gaps, HSE06 was mostly nearer where PBE0 gave under 5 eV, which averaged 0.5 too wide. PBE0 was nearer above. Beyond 6.5 eV both fell short. The DFT code gives the levels and the moments, and our own scripts find the band edges among them."}, "notes": ["The DFT code calculated the crystal as relaxed in r²SCAN+rVV10, with no atom moved, in B3LYP, which has 20% exact exchange at every range, with parameters fitted to molecules."], "structure": {"cell": {"a": 6.124, "c": 11.774}, "sites": [["Ag", "4a", 0, 0, 0], ["In", "4b", 0, 0, 0.5], ["Se", "8d", 0.2556, 0.25, 0.125]], "relaxed_in": "r²SCAN+rVV10", "starting_structure": "a measured one from the Crystallography Open Database"}, "values": {"band_gap_by_B3LYP_in_eV": 1.14}, "notes_on_the_results": {"notes": ["Band gap (B3LYP): 1.14 eV, direct, at Γ. r²SCAN+rVV10's own gap is 0.36 eV, and direct."]}, "run_times": {"this_calculation": ["B3LYP single point (8 atoms, 75 k-points): 1.7 min on 16 vCPUs (Intel Xeon).", "B3LYP single point with band energies (8 atoms, 75 k-points, bands at 1 k-point): 68 s on 16 vCPUs (Intel Xeon).", "Together these used 45 vCPU-minutes."]}}